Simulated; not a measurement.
{"formula": "Nb2Te3", "space_group": "C2/m", "property": "electron–phonon coupling and superconductivity", "method": {"name": "An attempt at harmonic phonons and their coupling to the electrons by linear response in r²SCAN, without spin–orbit coupling, and then at the isotropic Eliashberg equations, with an assumed μ* of 0.13, the conventional value (arXiv:cond-mat/9604124), which we take at the phonons' root mean square energy", "program": "dft"}, "notes": ["The second relaxation and the linear response have no dispersion forces."], "caution": "Some of these results are doubtful; see the notes after them.", "values": {"electron_phonon_coupling_lambda": null, "superconducting_temperature_K": null}, "structure": {"cell": {"a": 15.151, "b": 3.696, "c": 10.544, "beta": 122.94}, "sites": [["Nb", "4i", 0.1684, 0, 0.3836], ["Nb", "4i", 0.2565, 0, 0.1267], ["Te", "4i", 0.09, 0, 0.8247], ["Te", "4i", 0.3727, 0, 0.4579], ["Te", "4i", 0.376, 0, 0.8478]], "relaxed_in": "r²SCAN+rVV10", "starting_structure": "a calculated one from the Materials Project"}, "ground_state": {"method": "r²SCAN+rVV10", "program": "dft", "energy_above_hull_meV_per_atom": 19, "magnetic_order": "none"}, "notes_on_the_results": {"notes": ["No value is given. r²SCAN relaxes it to a rather different crystal.", "The run's numbers follow all the same. They may be far off.", "The DFT code relaxed the crystal again in r²SCAN, where its volume is 10.8% larger, its cell's proportions change by 17% and its atoms move by up to 0.25 Å. Linear response gave its harmonic phonons and their coupling to the electrons, on a mesh that stands for a supercell 15 Å wide. The electrons' smearing of 0.4 eV, with which the phonons were calculated, can hide a weak charge-density wave. For the sums over the Fermi surface, the phonons and their coupling were interpolated onto a much denser mesh.", "Coupling: λ = 0.91, with 0.39 states per eV per atom at r²SCAN's Fermi level. The phonons that couple have a logarithmic mean of 6.8 meV and a root mean square of 11.0 meV, so λ⟨ω²⟩ = 110 meV². That product goes inversely as the mass of the atoms that move, so it weighs light atoms most, and compares the strength of scattering only between crystals of like masses. The highest phonon is 31.4 meV.", "Phonons under 6.2 meV give half of λ. By wavevector, the 19% of the zone that couples most strongly gives half. The three lowest of the 30 branches give 60%. By the atoms that move, Nb gives 0.40 and Te gives 0.51.", "Transition: the isotropic Eliashberg equations give 3.6 K with an assumed repulsion of μ* = 0.13 at the phonons' root mean square energy, 4.5 K with 0.10 and 2.9 K with 0.16. McMillan's formula gives 4.0 K, and Allen and Dynes's 4.2 K.", "The anisotropic equations, which let the gap vary over the Fermi surface as it can in a clean crystal, and follow the density of states away from the Fermi level, give 4.5 K. At a quarter of that temperature, the middle 90% of the states at the Fermi level have gaps of 0.28 to 0.94 meV, a spread of 102% of their mean.", "The coupling makes the electrons 1 + λ = 1.91 times as heavy, and with that their heat capacity over the temperature is γ = 8.87 mJ/(mol K²) per formula unit. The bands alone give a plasma energy of E = 1.5 eV and a Fermi speed of v = 0.25 × 10⁶ m/s, in the mean over directions. Without defects, the London penetration depth is then ħc√(1 + λ)/E = 182 nm. Mitrović's fit gives a superconducting gap of Δ = 0.588 meV for the isotropic transition, and so a coherence length of ħv/(πΔ(1 + λ)) = 45.7 nm.", "With an eighth of the points on the mesh for the Fermi surface, λ comes out 2% lower, and the transition within 0.1 K. The full mesh's density of states is within 3% of the converged one. The phonons' own mesh wasn't refined. At q = (0, 0, 0.5), q = (0.5, 0.5, 0) and q = (1, 0, −0.5) in the reciprocal axes of the cell that is given, where a distortion would double the primitive cell, the phonons are merely interpolated, so an instability there could be missed."], "on_the_method": {"known_error": "In our tests on 39 superconductors it gave 0.3 to 5.5 times the measured transition temperature, and typically 1.3 times, on 20 its λ was typically 1.5 times the value inferred from experiment, and a few metals that hardly superconduct, or don't, got transitions of up to 12 K. Those runs had passed the checks that this one failed."}}, "run_times": {"this_property": ["r²SCAN single point (10 atoms, 40 k-points): 10 s on 4 vCPUs (Intel Xeon Platinum 8375C).", "r²SCAN relaxation, 3 runs (10 atoms): from 40 s (160 k-points, 13 steps) to 85 s (375 k-points, 7 steps) on 4 vCPUs, summing to 2.8 min.", "r²SCAN DFPT electron–phonon coupling with its ground state, Boltzmann resistivity and Eliashberg equations (10 atoms, 96 k-points, 12-point q-mesh, 2,592-point fine k- and q-mesh): 18 min on 60 vCPUs (AMD EPYC).", "Together these used 18 vCPU-hours."]}}